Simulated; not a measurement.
{"film": "amorphous Ga–Zn oxide (Ga:Zn = 1:2)", "defect": "an oxygen vacancy", "method": "Plane-wave PAW DFT in VASP 6.6.1, with the potentials In_d, Ga_d_GW, Zn, O and H, at 450 eV, in a periodic amorphous cell of about 72 metal atoms, made self-consistent at the one k-point (¼, ¼, ¼). Each run begins with a rough one in PBEsol, which in a charged cell gives a BRMIX warning, as it starts from neutral atoms. Every run is a single point at a structure that r²SCAN relaxed in our DFT code, in a cell that a learned potential had quenched. A defect's structure is a minimum from a search about one site. It needn't be the lowest there, nor its charge the stable one. The cell has one defect for about 100 O, and a uniform background cancels any charge. Its O are matched to the perfect film's by the least movement, which also names any vacant site, and a distance from the defect is from the nearest of that site and its H. r²SCAN and LAK are meta-GGAs, and HSE06 is a screened hybrid. A hyperfine coupling, as ESR or ENDOR sees it, is between the cell's one unpaired electron and a nucleus, with the atoms at rest, scalar relativity and no spin–orbit coupling. It has an isotropic (Fermi contact) part and a dipolar one, and its principal values include both. The core's polarisation is included for O, and left out for the metals. The nuclear g-factors are 5.586 for ¹H, −0.758 for ¹⁷O, 1.231 for ¹¹⁵In, 1.344 for ⁶⁹Ga and 0.350 for ⁶⁷Zn, from PySCF's table. An atom's spin is that within its own sphere, so the atoms' spins add up to less than one, and H's small sphere holds only about 37% of a neutral H atom's. The spread is the share of the atoms over which the spin lies, by the participation ratio of their spins' sizes. The pattern's standard deviation is that in field of all the ESR lines together, resolved splittings included, from the couplings of all the cell's In, Ga and H, taken as those isotopes, over all directions, at a g of 2 and in a much greater field. It isn't one line's width, and where one nucleus gives most of it, ESR may see separate lines. In, Ga and Zn count as bonded to O within 2.65, 2.35 and 2.5 Å, and to H within 2.45, 2.2 and 2.25, and H to O within 1.3.", "film's_making": "The film is modelled by 7 cubic, periodic and stoichiometric cells of 156 atoms, with no surface and no hydrogen of their own. A learned potential cooled each from a melt, at 30 K/ps from 1,900 to 700 K, at no pressure. Most compositions were cooled more slowly, but those like this one then tend to crystallise. 1 more of this film's cells was dropped for beginning to crystallise. r²SCAN relaxed the cells to zero pressure, though a cube keeps a shear stress of about 1 GPa, and aged them: it put a vacancy (neutral, and +2) or a proton at each O, or a hydride beside each metal atom, relaxed, undid that and relaxed again, and kept any form that was over 0.04 eV lower with no O–O or metal–metal bond. A wider search can still find lower ones. A sputtered or ALD film isn't made so, and its structure may differ.", "known_errors": "Such a form is almost never the stable one, and many sites have none. Of about 2,100, 99% lay over the mean of the two neighbouring charges in HSE06, and a neutral H atom by 1.7 to 3.2 eV. In eight small radicals in r²SCAN, each element's largest principal values were on average within 3% of those of PySCF with all electrons. In another, whose spin lies in a p orbital of O, r²SCAN's isotropic part there was 50% too large, and HSE06's 4%. At a Zn with spin in its d shell, the core's term that is left out can exceed the isotropic coupling. In six defects' cells in r²SCAN, four k-points moved the largest isotropic coupling by at most 3%, though in three the gap closed, so a larger cell, which wasn't tried, might not hold the electron so. LAK's and HSE06's values are at r²SCAN's structure, and would differ at their own. No second code has repeated a film.", "lab_check": "Against the largest principal values at ten nuclei, of interstitial Zn in ZnSe, H in CaF₂, muonium in MgO and the radicals ZnH, GaO and InO, HSE06's median miss was 5%, with eight within 30%, which passes our bars of 15% and three quarters. r²SCAN's was 5%, and LAK's 6%. But the only Ga and In among them, in GaO and InO, were 46 and 68% too small in HSE06, 30 and 44% in r²SCAN, and 10 and 12% in LAK. We found no measured coupling of a vacancy, or in a film.", "series": "Hyperfine couplings: oxygen vacancies in amorphous Ga–Zn oxide (Ga:Zn = 1:2)", "cell": {"name": "cell 6, site 73", "atoms_with_no_defect": "Ga24 Zn48 O84", "side_Å": 12.54, "film's_density_g/cm³": 5.14}, "charge": "+1", "metals_about_the_vacant_site_in_the_perfect_film": "GaZn2", "about_this_form": ["A wider search in r²SCAN has since found a lower form at this site and charge."], "electrons": "one more than O²⁻, OH⁻, H⁻ and H₂ need", "spin's_spread": {"r²SCAN": 0.053, "LAK": 0.055, "HSE06": 0.046}, "atom_with_the_most_spin_in_its_sphere": {"r²SCAN": "Zn 46", "LAK": "Zn 46", "HSE06": "Zn 46"}, "nuclei,_which_are_any_H_and_the_atoms_with_the_most_spin_or_contact_density": [{"nucleus": "⁶⁷Zn of atom 46", "neighbours": "O at 1.96, 2.08 and 2.08 Å; nearest metal Zn at 2.75 Å", "from_the_defect_Å": 1.72, "in_the_perfect_film": "O at 1.92, 1.99, 2.01 and 2.11 Å; nearest metal Zn at 2.75 Å", "moved_from_there_Å": 1.02, "spin_in_s,_p_and_d": {"r²SCAN": "0.075 0.058 -0.005", "LAK": "0.077 0.059 -0.006", "HSE06": "0.078 0.057 -0.003"}, "isotropic_coupling_MHz": {"r²SCAN": 339, "LAK": 330, "HSE06": 340}, "principal_values_MHz": {"r²SCAN": [329, 330, 358], "LAK": [320, 320, 350], "HSE06": [330, 331, 359]}}, {"nucleus": "⁶⁹Ga of atom 17", "neighbours": "O at 1.79, 1.81 and 1.83 Å; nearest metal Zn at 3.04 Å", "from_the_defect_Å": 1.88, "in_the_perfect_film": "O at 1.80, 1.82, 1.83 and 1.88 Å; nearest metal Zn at 3.10 Å", "moved_from_there_Å": 0.09, "spin_in_s,_p_and_d": {"r²SCAN": "0.028 0.067 0.013", "LAK": "0.027 0.062 0.012", "HSE06": "0.031 0.072 0.014"}, "isotropic_coupling_MHz": {"r²SCAN": 506, "LAK": 494, "HSE06": 557}, "principal_values_MHz": {"r²SCAN": [456, 458, 602], "LAK": [443, 444, 594], "HSE06": [505, 507, 659]}}, {"nucleus": "¹⁷O of atom 147", "neighbours_(and_how_many_O_each_metal_has)": "Ga at 1.79 Å (3 O), Zn at 1.94 Å (4 O), Zn at 1.96 Å (4 O)", "from_the_defect_Å": 3.23, "in_the_perfect_film": "Ga at 1.80 Å (4 O), Zn at 1.92 Å (4 O), Zn at 1.95 Å (4 O)", "moved_from_there_Å": 0.14, "spin_in_s,_p_and_d": {"r²SCAN": "0.003 0.058 0.000", "LAK": "0.003 0.060 0.000", "HSE06": "0.003 0.054 0.000"}, "isotropic_coupling_MHz": {"r²SCAN": -21.1, "HSE06": -20.3}, "principal_values_MHz": {"r²SCAN": [-9.3, -9.4, -44.4], "LAK": [-12.7, -13.3, -46.4], "HSE06": [-9.1, -9.4, -42.5]}}, {"nucleus": "¹⁷O of atom 121", "neighbours_(and_how_many_O_each_metal_has)": "Zn at 1.90 Å (4 O), Zn at 1.92 Å (4 O), Zn at 2.01 Å (4 O), Zn at 2.08 Å (3 O)", "from_the_defect_Å": 3.35, "in_the_perfect_film": "Zn at 1.86 Å (4 O), Zn at 1.88 Å (4 O), Zn at 1.91 Å (4 O)", "moved_from_there_Å": 0.63, "spin_in_s,_p_and_d": {"r²SCAN": "0.003 0.046 0.000", "LAK": "0.003 0.047 0.000", "HSE06": "0.003 0.042 0.000"}, "isotropic_coupling_MHz": {"r²SCAN": -26.6, "LAK": -28.6, "HSE06": -25.9}, "principal_values_MHz": {"r²SCAN": [-17.6, -17.7, -44.6], "LAK": [-19.9, -20.1, -45.8], "HSE06": [-17.4, -17.6, -42.7]}}, {"nucleus": "⁶⁷Zn of atom 33", "neighbours": "O at 1.85, 1.86 and 1.98 Å; nearest metal Zn at 2.89 Å", "from_the_defect_Å": 4.55, "in_the_perfect_film": "O at 1.84, 1.86 and 1.99 Å; nearest metal Zn at 2.77 Å", "moved_from_there_Å": 0.28, "spin_in_s,_p_and_d": {"r²SCAN": "0.002 0.002 0.001", "LAK": "0.002 0.002 0.001", "HSE06": "0.002 0.002 0.001"}, "isotropic_coupling_MHz": {"r²SCAN": 10.7, "LAK": 9.9, "HSE06": 10.3}, "principal_values_MHz": {"r²SCAN": [10.1, 10.4, 11.7], "LAK": [9.3, 9.6, 11.0], "HSE06": [9.8, 10.0, 11.2]}}, {"nucleus": "⁶⁷Zn of atom 50", "neighbours": "O at 1.84, 1.85 and 1.94 Å; nearest metal Zn at 2.74 Å", "from_the_defect_Å": 2.49, "in_the_perfect_film": "O at 1.93, 1.94, 1.99 and 1.99 Å; nearest metal Zn at 2.80 Å", "moved_from_there_Å": 0.5, "spin_in_s,_p_and_d": {"r²SCAN": "-0.001 0.000 0.004", "LAK": "-0.002 -0.001 0.005", "HSE06": "-0.001 0.000 0.003"}, "isotropic_coupling_MHz": {"r²SCAN": -5.5, "LAK": -6.7, "HSE06": -4.2}, "principal_values_MHz": {"r²SCAN": [-4.1, -5.9, -6.5], "LAK": [-5.2, -7.1, -7.8], "HSE06": [-2.9, -4.6, -5.1]}}], "ESR_pattern's_standard_deviation_mT": {"whole": {"r²SCAN": 20.4, "LAK": 19.9, "HSE06": 22.4}, "without_the_nucleus_that_adds_most": {"r²SCAN": 0.2, "LAK": 0.2, "HSE06": 0.2}}, "run_times": ["r²SCAN single point with spin, and hyperfine couplings, in VASP (155 atoms): 1,632 s on 16 vCPUs (AMD EPYC).", "LAK single point with spin, and hyperfine couplings, in VASP (155 atoms): 1,273 s on 16 vCPUs (Intel Xeon).", "HSE06 single point with spin, and hyperfine couplings, in VASP (155 atoms): 3,776 s on 32 vCPUs (Intel Xeon)."]}